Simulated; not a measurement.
{"formula": "CoPSe", "space_group": "Pbca", "property": "point defect", "of": {"defect": "Cl on Se's site"}, "method": {"name": "DD-RSH-CAM supercell at one k-point, with the atoms held where r²SCAN left them after a search in PBEsol, and corrected for its size", "program": "VASP 6.6.1, with our DFT code for the band gap and the permittivities, and pydefect 0.10.1 for the correction", "known_error": "Seventeen donors' levels were 0.19 eV from measured ones on average, but the six deeper than 0.1 eV were 0.4 off and the worst 1.7."}, "notes": ["Charges from +1 to −1 were calculated, in a supercell of 96 atoms whose images lie 11.3 Å apart. There, at one mean-value k-point, away from Γ, VASP relaxed ten defect structures with PBEsol, and then, with r²SCAN, the best at each charge that the defect held. A relaxation stops, often at its first step in the second functional, once it is predicted to gain under 4 meV more in the first or 8 meV in the second, and that gain is counted. One that runs out of steps may have up to 50 meV left. The size correction (after Kumagai and Oba) uses a static permittivity of 22 to 23 by axis."], "caution": "Some of these results are doubtful; see the notes after them.", "values": {"stable_charges": null, "transition_levels": null}, "structure": {"cell": {"a": 5.577, "b": 5.659, "c": 11.191}, "sites": [["Co", "8c", 0.0135, 0.1787, 0.1198], ["P", "8c", 0.1264, 0.6807, 0.5648], ["Se", "8c", 0.1184, 0.0703, 0.3237]], "relaxed_in": "r²SCAN", "starting_structure": "a calculated one from the Materials Project"}, "ground_state": {"method": "r²SCAN", "program": "our DFT code", "energy_above_hull_meV_per_atom": 0, "magnetic_order": "none"}, "notes_on_the_results": {"notes": ["VASP then ran DD-RSH-CAM on two of the defect's structures and on the perfect cell, with the atoms held. Those are the states that were stable in r²SCAN or might become so, and the hybrid hasn't tested any other charge. The valence-band top is the perfect cell's highest level, moved by r²SCAN's step from its k-point to the true top, and the gap of 1.7 eV is DD-RSH-CAM's by our DFT code. DD-RSH-CAM's share of exact exchange falls from 100% at short range to 5% at long range, which is the inverse of the crystal's electronic permittivity, and is half way between at 0.3 Å. Where a band edge is made of d levels whose shell isn't full, DD-RSH-CAM's gap can be far too wide: by 1 to 3 eV in the monoxides from MnO to NiO (Liu et al., 2020, J. Phys.: Condens. Matter 32, 015502). In our tests it is 0.7 eV too wide in TiO₂, whose shell is empty, and in LiCoO₂, whose cobalt has no moment, it is 6.5 eV where HSE06 gives 4.2.", "Its levels in DD-RSH-CAM aren't settled, since not every run finished soundly.", "Counting from the valence-band top, the study from r²SCAN's energies, in HSE06's gap of 1.5 eV, has (+1/0) shallow, about 0.039 eV from the conduction-band bottom by a hydrogen-like model.", "These further numbers aren't settled. DD-RSH-CAM has only a state at a charge of +1, and so no level.", "The remaining notes are on the crystal's structure and ground state.", "At its size, the gap in r²SCAN is typically 20 to 40% too narrow, by our tests, and can be under half the real one."]}, "run_times": {"this_property": ["Our DFT code, r²SCAN DFPT permittivity and Born charges with their ground state (24 atoms, 64 k-points, further k-points of its own for the field's response): 2.4 min on 16 vCPUs (Intel Xeon).", "Our DFT code, RPA@r²SCAN dielectric matrix at one q-point with its ground state (24 atoms, 2 k-points, 1,473 empty bands, 150 eV screening cutoff): 75 s on 16 vCPUs (Intel Xeon).", "Our DFT code, DD-RSH-CAM single point (24 atoms, 75 k-points): 12 min on 16 vCPUs (Intel Xeon).", "Our DFT code, DD-RSH-CAM's screened stand-in single point with band energies (24 atoms, 75 k-points, bands at 6 k-points): 8.7 min on 32 vCPUs (Intel Xeon).", "Our DFT code, r²SCAN single point (24 atoms, 24 k-points): 16 s on 4 vCPUs (Intel Xeon).", "Our DFT code, HSE06 single point with band energies (24 atoms, 75 k-points, bands at 6 k-points): 9.3 min on 32 vCPUs (Intel Xeon).", "Our DFT code, r²SCAN single point with band energies (24 atoms, 64 k-points, bands at 4 k-points): 47 s on 4 vCPUs (Intel Xeon).", "Our DFT code, r²SCAN DFPT Γ-point phonons, permittivity and Born charges with their ground state (24 atoms, 64 k-points, further k-points of its own for the field's response): 4.0 min on 16 vCPUs (Intel Xeon).", "pydefect, finite-size charge corrections, 10 runs: 2 s each on 4 vCPUs, summing to 20 s.", "Its runs, timed or not, include those on the perfect crystal, and the semilocal search for the defect's structures."]}}